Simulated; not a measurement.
{"formula": "C16H8Cl2Cu2N4O2", "space_group": "P-1", "property": "band gap", "method": {"name": "HSE06, without phonons or spin–orbit coupling, but for the values that name the coupling", "program": "dft", "known_error": "In our tests on 80 compounds of Cu or Ag, HSE06 missed the measured gap by 0.35 eV on average, and was usually too narrow."}, "notes": ["Coordinates of k are in the reciprocal axes of the conventional cell.", "The remaining notes are on the crystal's structure and ground state.", "r²SCAN binds monovalent Cu in halides too weakly against divalent Cu and the metal, by 0.3 to 0.5 eV for each Cu atom in our tests against measurement. So it makes the real CuCl, CuBr and CuI unstable, and halides with less Cu too stable."], "values": {"band_gap_eV": 0.81, "gap_type": "indirect", "valence_top_at": "Γ", "conduction_bottom_at": "zone-boundary point k = (0.5, 0, −0.5)", "least_direct_gap_eV": 1.02, "least_direct_gap_at": "zone-boundary point k = (0, 0.5, 0)", "band_gap_with_spin_orbit_eV": 0.8}, "structure": {"cell": {"a": 3.638, "b": 9.026, "c": 10.893, "alpha": 77.35, "beta": 90.7, "gamma": 87.39}, "sites": [["Cu", "2i", 0.1448, 0.0665, 0.3527], ["C", "2i", 0.0159, 0.4991, 0.2262], ["C", "2i", 0.0565, 0.3025, 0.6566], ["C", "2i", 0.1021, 0.45, 0.6669], ["C", "2i", 0.1145, 0.7946, 0.2459], ["C", "2i", 0.178, 0.5959, 0.1301], ["C", "2i", 0.3443, 0.984, 0.1179], ["C", "2i", 0.3757, 0.8614, 0.0589], ["C", "2i", 0.4586, 0.1372, 0.0603], ["O", "2i", 0.4056, 0.2485, 0.108], ["N", "2i", 0.1894, 0.9435, 0.2319], ["N", "2i", 0.2271, 0.7414, 0.1413], ["H", "2i", 0.0222, 0.6166, 0.7818], ["H", "2i", 0.1506, 0.2589, 0.5768], ["H", "2i", 0.2356, 0.5286, 0.5934], ["H", "2i", 0.2743, 0.5674, 0.0444], ["Cl", "2i", 0.3544, 0.8259, 0.5786]], "relaxed_in": "r²SCAN+rVV10", "starting_structure": "a measured one from the Crystallography Open Database"}, "ground_state": {"method": "r²SCAN+rVV10", "program": "dft", "energy_above_hull_meV_per_atom": 234, "band_gap_eV": 0.26, "magnetic_order": "none"}, "notes_on_the_results": {"notes": ["The gap with spin–orbit coupling is HSE06's, less the 0.01 eV that the coupling takes from the gap in r²SCAN on this structure.", "The remaining notes are on the crystal's structure and ground state.", "Its volume ends 5% smaller than in the measured structure from which it began. The calculation leaves out thermal and zero-point expansion."]}, "run_times": {"this_property": ["HSE06 single point with band energies (34 atoms, 48 k-points, bands at 5 k-points): 34 s on 32 vCPUs (AMD EPYC).", "HSE06 single point (34 atoms, 48 k-points): 1.8 min on 32 vCPUs (AMD EPYC).", "r²SCAN single point, 2 runs (34 atoms): 9 s (32 k-points) and 19 s (120 k-points) on 16 vCPUs (AMD EPYC).", "r²SCAN single point with band energies, 2 runs (34 atoms, 72 k-points): 13 s (bands at 29 k-points) and 27 s (bands at 193 k-points) on 16 vCPUs (AMD EPYC).", "r²SCAN+SOC single point with band energies (34 atoms, 48 k-points, with a search for the band edges over many further k-points): 20 s on 16 vCPUs (AMD EPYC).", "Together these used 99 vCPU-minutes.", "Of these, the runs added for a study of the band edges with spin–orbit coupling (methods run: r²SCAN, r²SCAN+SOC) used 23 vCPU-minutes.", "A calculation may also rest on runs that weren't added for it."]}}